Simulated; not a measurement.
{"formula": "TaMn2Ni9", "space_group": "P4/mmm", "property": "plasma frequency and Fermi velocity", "method": {"name": "r²SCAN", "program": "The DFT code and BoltzTraP2 26.3.1", "known_error": "In our tests on 28 metals, its plasma frequencies missed the measured ones by 13% in the median and were mostly too high, most of all in the magnets Fe and FeSn, at 1.7 and 2.6 times the measured."}, "notes": ["BoltzTraP2 interpolated the bands from 945 irreducible k-points. The sums over the Fermi surface are at 300 K, without spin–orbit coupling. The plasma frequency is Drude's, unscreened. All electrons are taken to have one mean free path λ, which isn't calculated. Correlations that make electrons heavier are left out.", "These are the figures of the magnetic order that is given, and can change much with that order.", "The remaining notes are on the crystal's structure and ground state.", "r²SCAN can give a metal moments that are too large, or that the real one lacks, and can choose the wrong order."], "caution": "The crystal's structure or ground state is in some doubt; see the notes after the results.", "structure": {"cell": {"a": 3.587, "c": 10.727}, "sites": [["Ta", "1a", 0, 0, 0], ["Mn", "2g", 0, 0, 0.3386], ["Ni", "1c", 0.5, 0.5, 0], ["Ni", "2e", 0, 0.5, 0.5], ["Ni", "2h", 0.5, 0.5, 0.3337], ["Ni", "4i", 0, 0.5, 0.1696]], "relaxed_in": "r²SCAN", "starting_structure": "a calculated one from the Alexandria database"}, "values": {"plasma_frequency_eV": 3.37, "rms_fermi_velocity_1e5_m_per_s": 3.24, "resistivity_times_mean_free_path_1e-16_ohm_m2": 17.0, "lowest_plasma_frequency_eV": 2.43, "highest_plasma_frequency_eV": 3.75, "resistivity_times_mean_free_path_along_best_axis_1e-16_ohm_m2": 14.2, "resistivity_times_mean_free_path_along_worst_axis_1e-16_ohm_m2": 28.2, "spin_polarisation_of_current_percent": 25}, "ground_state": {"method": "r²SCAN", "program": "dft", "energy_above_hull_meV_per_atom": 11, "magnetic_order": "ferromagnetic", "kind_of_order_is_decided_in_this_method": false}, "notes_on_the_results": {"notes": ["The plasma frequency is 3.75 eV in the ab plane and 2.43 along c, with a root mean square of 3.37.", "The resistivity times λ is 14.2 × 10⁻¹⁶ Ω m² in the ab plane and 28.2 along c, with a harmonic mean of 17.0.", "The mean plasma frequency is 2.67 eV for the majority spin and 2.06 eV for the minority spin, which add in squares. In these sums the two spins have 0.18 and 0.30 states per eV and atom, with root-mean-square velocities of 4.19 and 2.50 × 10⁵ m/s. With one relaxation time, the current's spin polarisation is 25%, in favour of the majority spin.", "The remaining notes are on the crystal's structure and ground state.", "The magnetic order is undecided, since the lowest states are too close to rank with confidence."]}, "run_times": {"this_property": ["r²SCAN single point with band energies, 10 runs (12 atoms, 784 k-points, spin-polarised): from 19 s (bands at 60 k-points) to 47 s (bands at 320 k-points) on 16 vCPUs (AMD EPYC), summing to 5.3 min.", "BoltzTraP2, band interpolation and Boltzmann transport, 4 runs (12 atoms): from 9 s (18 bands, 60 irreducible k-points) to 22 s (20 bands, 945 irreducible k-points) on 4 vCPUs (AMD EPYC), summing to 55 s.", "Together these used 88 vCPU-minutes."]}}